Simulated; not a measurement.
{"formula": "Y2IrPtSi4", "space_group": "Amm2", "property": "core-level shift in X-ray photoemission", "of": {"line": "Pt 4f", "reference": "platinum, in space group 225"}, "method": {"name": "r²SCAN without spin–orbit coupling, with a core electron lifted to the Fermi level on one atom in a supercell of 48 atoms, and the valence electrons relaxed (ΔSCF). Our own script subtracts the reference crystal's result", "program": "VASP 6.6.1", "known_error": "In our tests on 43 lines of metals it missed the measured shifts by 0.3 eV on average, and Pd's and Pt's in intermetallics were about 0.6 too high."}, "notes": ["A positive shift is a higher binding energy than the reference's. The initial-state part is from the level's depth in the ground state, and the screening part is positive where the hole is screened less well than in the reference. Satellites, vibrations and surfaces are left out.", "The level's depth is from the crystal's own cell, and the screening part from two runs of the supercell with the same settings, with the hole and without. There the hole's atom is a species of its own, and the others may have softer PAW files.", "The reference was calculated at its measured structure."], "structure": {"cell": {"a": 4.166, "b": 4.131, "c": 16.723}, "sites": [["Y", "2a", 0, 0, 0], ["Y", "2b", 0.5, 0, 0.2094], ["Ir", "2a", 0, 0, 0.7833], ["Pt", "2b", 0.5, 0, 0.4311], ["Si", "2a", 0, 0, 0.355], ["Si", "2a", 0, 0, 0.6435], ["Si", "2b", 0.5, 0, 0.5719], ["Si", "2b", 0.5, 0, 0.8534]], "relaxed_in": "r²SCAN", "starting_structure": "a calculated one from the Open Quantum Materials Database"}, "values": {"binding_energy_from_the_fermi_level_eV": 72.8, "binding_energy_shift_eV": 1.73, "initial_state_part_eV": 0.93, "screening_part_eV": 0.8, "counted_from": "the Fermi level", "reference_counted_from": "the Fermi level"}, "ground_state": {"method": "r²SCAN", "program": "our DFT code", "energy_above_hull_meV_per_atom": 22, "magnetic_order": "none"}, "run_times": {"this_property": ["VASP, r²SCAN ground state with its core levels, 2 runs: 17 s (1 atom, 24×24×24 k-mesh) and 2.1 min (8 atoms, 576 k-points) on 16 vCPUs (AMD EPYC).", "VASP, r²SCAN ΔSCF core-level binding energy from a ground state and a core-hole run, 2 runs: 4.8 min (27 atoms, 4×4×4 k-mesh) and 11 min (48 atoms, 36 k-points) on 16 vCPUs.", "Together these used 4.9 vCPU-hours.", "Its runs, timed or not, include those on its reference."]}}